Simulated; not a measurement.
{"formula": "La3Rh6Ge5", "space_group": "Pmmn", "property": "relaxed structure and formation energy", "method": {"name": "r²SCAN", "program": "dft", "known_error": "On alloys and other crystals with few anions or none in our tests, it missed measured formation enthalpies by 0.05 eV per atom and volumes by 1.5% on average. Its competing phases and elements may have used any of our builds. Put on one zero, their energies agreed within 0.13 meV per atom in nine of ten, but about one magnetic run in fifty ended in another state."}, "notes": ["A learned potential took the relaxation's first steps, and DFT finished it. No distortion of lower symmetry was looked for, except any that an order of spins or orbitals brings, so the crystal may be unstable against one.", "The hull is built from a list of measured and predicted phases of these elements, in the same method. Most of those were relaxed by a learned potential and then loosely by DFT, which in a few left the potential's cell as it was.", "In our tests the cohesive energies of 22 transition metals missed by 0.4 eV per atom on average, and a compound carries its elements' errors in proportion.", "The states at the Fermi level are averaged over about 0.1 eV.", "A label such as La1 counts that element's sites, in the structure's order.", "The formation energy is relative to double hcp La, fcc Rh and diamond Ge.", "Our list of phases has no other structure of this formula, so none was compared."], "structure": {"origin_choice": 2, "cell": {"a": 4.112, "b": 12.71, "c": 10.2}, "sites": [["La", "2a", 0.25, 0.25, 0.2472], ["La", "4e", 0.25, 0.5946, 0.2405], ["Rh", "2b", 0.25, 0.75, 0.0041], ["Rh", "2b", 0.25, 0.75, 0.5233], ["Rh", "4e", 0.25, 0.08, 0.4897], ["Rh", "4e", 0.25, 0.5482, 0.8974], ["Ge", "2a", 0.25, 0.25, 0.6046], ["Ge", "4e", 0.25, 0.1257, 0.9951], ["Ge", "4e", 0.25, 0.5746, 0.645]], "relaxed_in": "r²SCAN", "before_relaxation": {"source": "a calculated one from the Alexandria database", "space_group": "Pmmn", "origin_choice": 2, "cell": {"a": 4.147, "b": 12.83, "c": 10.147}, "sites": [["La", "2a", 0.25, 0.25, 0.2472], ["La", "4e", 0.25, 0.5927, 0.2429], ["Rh", "2b", 0.25, 0.75, 0.0065], ["Rh", "2b", 0.25, 0.75, 0.5211], ["Rh", "4e", 0.25, 0.0804, 0.4913], ["Rh", "4e", 0.25, 0.5488, 0.8983], ["Ge", "2a", 0.25, 0.25, 0.6104], ["Ge", "4e", 0.25, 0.1267, 0.9927], ["Ge", "4e", 0.25, 0.5759, 0.6459]]}}, "values": {"formation_energy_eV_per_atom": -0.922, "energy_above_hull_meV_per_atom": 35, "cohesive_energy_eV_per_atom": 5.48, "band_gap_eV": 0.0, "states_at_fermi_level_per_eV_per_atom": 0.4, "unenhanced_sommerfeld_coefficient_mJ_per_K2_per_mol_of_atoms": 0.95, "density_g_per_cm3": 8.7, "volume_Å3_per_atom": 19.04, "magnetic_order": "none", "dimensions_of_bonding": 3, "is_polar": false, "nearest_neighbours_Å": {"Rh–Ge": 2.42, "La–Ge": 3.02, "La–Rh": 3.08}, "neighbours": {"La1": "6 Ge (2 at 3.02 and 4 at 3.23 Å) and 10 Rh at 3.12 to 3.60 Å [1 more Ge at 3.65 Å]", "La2": "8 Rh at 3.08 to 3.55 Å, 6 Ge (2 at 3.19, 2 at 3.20 and 2 at 3.26 Å) and 1 La at 3.95 Å [1 more Ge at 3.75 Å]", "Rh1": "4 Ge at 2.59 Å, 2 Rh at 2.79 Å and 4 La (2 at 3.12 and 2 at 3.29 Å)", "Rh2": "4 Ge (2 at 2.44 and 2 at 2.55 Å), 4 Rh at 2.99 Å and 4 La (2 at 3.12 and 2 at 3.50 Å)", "Rh3": "4 Ge (1 at 2.46, 2 at 2.47 and 1 at 2.52 Å), 4 Rh (2 at 2.90 and 2 at 2.99 Å) and 4 La (1 at 3.28, 1 at 3.37 and 2 at 3.44 Å)", "Rh4": "4 Ge (1 at 2.42, 2 at 2.53 and 1 at 2.60 Å), 1 Rh at 2.79 Å and 5 La (2 at 3.08, 1 at 3.55 and 2 at 3.60 Å) [2 more Rh at 3.18 Å]", "Ge1": "4 Rh (2 at 2.44 and 2 at 2.46 Å) and 4 La at 3.26 Å [1 more La at 3.65 Å]", "Ge2": "5 Rh (1 at 2.42, 2 at 2.53 and 2 at 2.59 Å), 3 La (1 at 3.02 and 2 at 3.19 Å) and 1 Ge at 3.16 Å [1 more La at 3.75 Å]", "Ge3": "5 Rh at 2.47 to 2.60 Å and 4 La (2 at 3.20 and 2 at 3.23 Å)"}, "lowest_mixture_of_other_formulas": [{"formula": "LaRh2Ge2", "space_group": "I4/mmm", "share_of_atoms": 0.714, "formation_energy_eV_per_atom": -0.967, "structure_is_from": "the Materials Project"}, {"formula": "LaRh2Ge", "space_group": "Cmcm", "share_of_atoms": 0.286, "formation_energy_eV_per_atom": -0.931, "structure_is_from": "OQMD"}], "energy_above_that_mixture_meV_per_atom": 35}, "notes_on_the_results": {"notes": ["No lower state came from starting with parallel spins."]}, "run_times": {"relaxation_and_ground_state": ["The learned potential PET-MAD, first guess at the structure, which DFT may not use (28 atoms): 10 s on 4 vCPUs (Intel Xeon).", "r²SCAN single point (28 atoms, 20 k-points, spin-polarised): 69 s on 4 vCPUs (Intel Xeon).", "r²SCAN single point, 4 runs (28 atoms): from 13 s (72 k-points, light settings) to 39 s (72 k-points, spin-polarised, light settings) on 16 vCPUs (Intel Xeon), summing to 1.7 min.", "r²SCAN relaxation, 2 runs (28 atoms): 54 s (162 k-points, 5 steps) and 56 s (84 k-points, 7 steps) on 16 vCPUs (Intel Xeon).", "r²SCAN single point with band energies (28 atoms, 84 k-points, bands at 102 k-points): 68 s on 16 vCPUs (Intel Xeon).", "Together these used 80 vCPU-minutes."]}}